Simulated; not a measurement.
{"material": "amorphous Si₆₇P₂₃Al₁₀ oxide", "nominal_atomic_percent": {"Al": 3.26, "O": 67.37, "P": 7.5, "Si": 21.86}, "how_its_cells_were_made": "The learned potential PET-MAD-S 1.6 cooled 6 melts of about 100 atoms (starting temperature 4200 to 4400 K) at 92 to 97 K/ps, with its pressure corrected to DFT's, to 45% of their starting temperature, and then to 300 K in a few ps. VASP, in r²SCAN+rVV10 without spin, then relaxed each glass's atoms and volume at 0 K. Springs kept the hot anions from pairing. So fast a quench leaves more disorder than a real glass has, and the composition may really crystallise or unmix.", "cell": "Number 1 of 6. One cell's values scatter about the glass's.", "atoms_in_the_cell": {"Al": 3, "O": 66, "P": 7, "Si": 22}, "structure": {"method": "A learned potential's quench, last relaxed in r²SCAN+rVV10 by our DFT code.", "cubic_cell_side_angstrom": 10.956, "positions_angstrom": {"Al": [[8.48, 3.25, 7.95], [10.45, 7.75, 5.49], [2.3, 3.65, 3.37]], "O": [[7.53, 9.0, 10.23], [6.73, 0.13, 8.62], [5.97, 5.47, 10.27], [9.57, 1.86, 2.37], [0.16, 0.73, 6.62], [10.09, 5.89, 1.84], [10.55, 3.58, 0.88], [3.62, 4.61, 0.6], [3.65, 2.91, 2.46], [6.9, 8.87, 4.38], [6.78, 6.17, 6.62], [0.94, 1.45, 1.41], [7.57, 1.92, 7.08], [1.44, 4.16, 10.07], [3.03, 6.19, 6.68], [6.49, 8.97, 1.76], [10.88, 8.39, 1.26], [4.82, 5.92, 4.65], [5.81, 3.2, 0.59], [3.44, 6.13, 9.59], [10.16, 9.42, 5.44], [2.3, 1.41, 8.08], [7.24, 5.25, 4.31], [2.08, 5.3, 2.85], [8.77, 8.06, 2.8], [5.5, 4.77, 2.59], [1.09, 9.9, 8.17], [1.84, 9.95, 1.23], [4.47, 9.91, 8.36], [10.02, 8.65, 9.14], [8.56, 4.3, 6.56], [2.7, 7.4, 4.4], [8.17, 10.62, 2.76], [0.2, 7.37, 3.68], [8.68, 10.7, 7.14], [2.31, 7.45, 1.24], [2.54, 10.71, 6.03], [9.29, 0.85, 4.8], [3.68, 3.59, 9.11], [5.12, 7.86, 10.85], [8.05, 7.16, 8.47], [6.89, 8.69, 6.89], [4.65, 1.3, 9.31], [10.2, 5.37, 9.93], [2.39, 0.17, 3.43], [4.78, 8.08, 6.02], [5.51, 10.45, 10.67], [0.64, 7.45, 6.74], [8.8, 6.98, 0.07], [10.82, 10.62, 2.96], [0.65, 3.03, 3.2], [5.56, 3.56, 4.84], [4.27, 1.35, 4.7], [8.08, 4.54, 0.59], [10.12, 3.15, 8.58], [5.52, 7.22, 8.42], [1.3, 8.63, 10.19], [7.34, 3.48, 9.25], [10.81, 10.79, 10.23], [4.47, 2.52, 6.96], [2.88, 3.55, 5.02], [4.59, 9.88, 4.52], [6.32, 10.88, 6.12], [0.87, 5.01, 7.79], [0.99, 5.5, 5.18], [9.1, 6.7, 5.44]], "P": [[10.89, 2.59, 1.92], [5.77, 4.88, 4.09], [7.3, 0.45, 7.18], [5.24, 10.84, 9.18], [1.43, 8.51, 0.8], [0.27, 9.63, 9.46], [6.79, 7.35, 7.58]], "Si": [[8.68, 7.95, 9.78], [10.15, 7.4, 2.35], [0.15, 4.32, 9.08], [8.07, 5.55, 5.75], [4.95, 6.62, 9.84], [4.2, 2.77, 5.4], [5.8, 9.3, 5.52], [6.83, 4.11, 10.61], [1.57, 0.23, 7.23], [2.96, 4.64, 10.09], [6.19, 9.02, 0.19], [1.38, 6.03, 6.69], [4.61, 3.76, 1.53], [3.7, 2.21, 8.33], [3.81, 6.95, 5.49], [7.56, 9.13, 2.95], [9.87, 10.87, 5.99], [1.56, 6.34, 3.9], [9.45, 0.49, 3.23], [1.28, 0.1, 2.29], [3.42, 10.95, 4.67], [9.43, 5.41, 0.4]]}}, "density": {"method": "The volume that VASP's r²SCAN+rVV10 gave after the learned potential's quench.", "known_error": "It was 4% from the measured density (root mean square) in 45 oxide glasses and dense films.", "g_per_cm3": 2.49}, "thermal_conductivity": {"method": "Calculated by the harmonic theory of Allen and Feldman, in r²SCAN+rVV10 without spin, by our plane-wave PAW DFT code. That relaxed the cell's atoms again at its volume, to 0.003 eV/Å, and found its force constants by perturbation theory, at 500 eV and Γ. They were interpolated to 4×4×4 wavevectors, with the long-ranged forces of the Born charges. A mode's diffusivity sums its couplings to the others by the heat flux, and we gave that sum's delta function a Gaussian's standard deviation of 1.6 meV, which is four spacings of the lower half of the modes. The modes have Bose–Einstein statistics, and the structure is frozen at every temperature. Anharmonicity, the long free paths of sound waves, any electrons' heat and a film's interfaces are left out.", "known_error": "It usually reads low, and it failed its check on films. For about 55 bulk oxide glasses at room temperature, it gave a median 0.8 of the measured value, and 0.65 to 1.1 for eight in ten. About a quarter of those were measured as diffusivities, which we multiplied by our own heat capacities. For 19 oxide and nitride films the median was 0.8 too, but that range was 0.5 to 1.6, and it predicted the changes between one laboratory's films no better than assuming none. In–Zn and In–Ga–Zn oxides read 0.45 to 0.75, and no oxide of Hf or Zr could be checked. Other temperatures are nearly unchecked, and the cold values can be much lower still, as Si₃N₄'s was at 100 K.", "cautions": ["Some of these results are doubtful; see the notes after them."], "at_300_k_w_per_m_k": 0.894, "along_x_y_and_z_at_300_k_w_per_m_k": [0.951, 0.776, 0.954], "by_temperature_w_per_m_k": {"100 K": 0.438, "150 K": 0.612, "200 K": 0.735, "250 K": 0.825, "300 K": 0.894, "400 K": 0.99, "500 K": 1.05, "600 K": 1.09}, "notes_on_the_results": {"cautions": ["In this cell, some interpolated modes away from Γ are imaginary, and are left out."]}}, "dielectric_response": {"method": "Perturbation theory in r²SCAN+rVV10 by our DFT code, on a shifted 2×2×2 mesh, with the ions' part from the harmonic modes at Γ. One soft mode can dominate that part in a cell.", "known_error": "These weren't themselves checked against measurements. In 356 oxide cells both constants were a median 2% above those of a method in VASP, whose static constant erred by about 25% against measured oxides. That one was 1.6 to 1.8 times too high for five of nine films with much La or Zr, and only 0.4 to 0.6 of the four highest measured constants, those of Nb₂O₅, SrTa₂O₆, LaLuO₃ and a bismuth borate.", "electronic_dielectric_constant": 2.31, "static_dielectric_constant": 5.47, "mean_born_charges_e": {"Al": 2.74, "O": -1.6, "P": 3.5, "Si": 3.31}}, "run_times": ["r²SCAN+rVV10 relaxation, perturbation theory with a field and Allen–Feldman sums in our DFT code (98 atoms): 423 s on 16 vCPUs (AMD EPYC)."]}